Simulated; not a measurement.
{"formula": "SbI3", "space_group": "R-3", "property": "effective masses", "method": {"name": "r²SCAN+rVV10 without spin–orbit coupling or phonons, as the bare bands' conductivity masses, averaged over each edge's carriers at 300 K", "program": "The DFT code and BoltzTraP2 26.3.1", "known_error": "In our tests against HSE06 with spin–orbit coupling, r²SCAN's mean masses were 8% off for the electrons of 12 semiconductors and 13% off for the holes of nine, which were mostly too light."}, "notes": ["A carrier's mass is the harmonic mean over directions.", "The distance to the next band is the least at one k-point, among the states within 0.1 eV of the edge.", "Spin–orbit coupling on its heavy atoms can change the masses markedly.", "Coordinates of k are in the reciprocal axes of the conventional cell.", "The remaining notes are on the crystal's structure and ground state.", "The gap of a halide in r²SCAN+rVV10 is typically 25 to 35% too narrow, by our tests.", "With spin–orbit coupling a gap in r²SCAN+rVV10 is usually too narrow, so it needn't be nearer the real one than the gap without."], "caution": "Some of these results are doubtful; see the notes after them.", "values": {"electron_mass_mₑ": 1.0, "electron_masses_by_direction_mₑ": {"in the ab plane": 0.9, "along c": 1.3}, "electron_density_of_states_mass_mₑ": 3.8, "effective_density_of_conduction_states_at_300_K_per_cm3": 1.9e+20, "conduction_bottom_at": "near k = (0.16, 0.15, 0.24)", "distance_to_the_next_conduction_band_eV": 0.01, "hole_mass_mₑ": 2.2, "hole_masses_by_direction_mₑ": {"in the ab plane": 2.0, "along c": 2.7}, "hole_density_of_states_mass_mₑ": 5.5, "effective_density_of_valence_states_at_300_K_per_cm3": 3.3e+20, "valence_top_at": "near k = (0, 0.05, 1.12)", "distance_to_the_next_valence_band_eV": 0.12}, "structure": {"cell": {"a": 7.424, "c": 20.703}, "sites": [["Sb", "6c", 0, 0, 0.1683], ["I", "18f", 0.0058, 0.3366, 0.919]], "relaxed_in": "r²SCAN+rVV10", "starting_structure": "a measured one from the Crystallography Open Database"}, "ground_state": {"method": "r²SCAN+rVV10", "program": "dft", "energy_above_hull_meV_per_atom": 0, "magnetic_order": "none"}, "notes_on_the_results": {"notes": ["HSE06 puts the conduction bottom near k = (0, 0, 1.2), so the electrons' masses may differ from these.", "HSE06 puts the valence top near k = (0, 0, 1.2), so the holes' masses may differ from these."]}, "run_times": {"this_property": ["r²SCAN+rVV10 single point with band energies, 3 runs (8 atoms, 3×3×3 k-mesh): from 9 s (bands at 2 k-points) to 16 s (bands at 35 k-points) on 4 vCPUs (AMD EPYC), summing to 36 s.", "r²SCAN+rVV10 single point with band energies, 4 runs (8 atoms, 3×3×3 k-mesh): from 13 s (bands at 267 k-points) to 18 s (bands at 270 k-points) on 16 vCPUs (AMD EPYC), summing to 59 s.", "BoltzTraP2, band interpolation and Boltzmann transport (8 atoms, 5 bands, 563 irreducible k-points): 27 s on 4 vCPUs (AMD EPYC).", "Together these used 20 vCPU-minutes."]}}